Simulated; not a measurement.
{"material": "amorphous Sb₂₁Ge₁₂Se₅₀Te₁₇", "family": "selector and phase-change alloys", "design": {"base": "Se", "second": "Te", "second_percent": 17, "third": "Ge", "third_percent": 12, "fourth": "Sb", "fourth_percent": 21}, "nominal_atomic_percent": {"Ge": 12.0, "Sb": 21.0, "Se": 50.0, "Te": 17.0}, "method": "A learned potential (a NEP) cooled 6 melts of about 100 atoms (starting temperature 1200 K) at 0.7 K/ps, under 0.3 GPa, and another, PET-MAD, annealed them. r²SCAN+rVV10 then relaxed each glass's atoms and volume at 0 K. The melts were cooled under a load, which was chosen to bring six trial glasses near their measured densities. So fast a quench leaves more disorder than a real glass has, and the composition may really crystallise or unmix. The cells were relaxed in r²SCAN+rVV10 at one k-point, without spin, first by VASP and then more tightly by our DFT code, which moved a cell's atoms by up to 1.48 Å. The density, the neighbours, the spectrum and HSE06's levels are our DFT code's, of the cells as it left them. The moduli, the formation energy and any dielectric constant are VASP's, of the cells as VASP had left them. A cell counts as relaxed if no force is over 0.15 eV/Å. A learned potential proposes how the ions follow a strain or a field, and directions in which it slides are pinned. That can leave one cell's modulus a fifth too high. The moduli are Voigt's averages, an upper bound. Neighbours are counted within 0.4 Å of the sum of their covalent radii but not across four-membered rings, and their means are over the atoms. The mean bond length averages each kind of bond's median. The formation energy is from the elements' crystals and molecules, whose runs had their own cutoff and k-meshes, with no correction. The electrons' responses are plain r²SCAN's. The spectrum is our DFT code's, of independent electrons on a 2×2×2 mesh, with the empty bands raised by HSE06's shift. Tauc's line is fitted where α is 100,000 to 400,000 per cm. The index is at 1550 nm, from that spectrum alone. The index leaves out the defects' absorption, below the Tauc gap or under 0.25 eV in r²SCAN. From that cut up to the foot of the range of Tauc's fit, or to 0.2 eV above the cut if that is higher, ε₂ is capped by a curve of Tauc's form, (1 − cut/E)², which is scaled to meet the spectrum there, so that ε₂ falls to zero with no step. That shape is a choice. The index's standard error holds the cut and the cap still. A nearly gapless cell's index can be a fifth from the others'. The gap between a cell's HSE06 levels is left out where its gap at Γ in r²SCAN+rVV10 is under 0.25 eV, as such a cell may have a lower state with spin. In plain r²SCAN the mean gap of the cells whose HSE06 gaps are given is 0.71 eV at Γ, but 0.63 eV on the spectrum's mesh, so a gap at Γ can overstate a cell's band gap.", "check_against_measurements": {"summary": "Against measurements on chalcogenide films and glasses, this method's mean error, and its root-mean-square error in a change, were: density 3% low and 4% (32 cases, and 1 with no value); Young's modulus 14% low and 20% (32 cases); index 7% high and 11% (18 cases); dielectric constant κ 4% high and 24% (8 cases, and 2 with no value); Tauc gap 22% low and 29% (27 cases). Over amorphous materials of all sorts, they were 1% high and 2% for 50 bond lengths, and 1% high and 13% for 53 coordination numbers. Between like materials the Tauc gap did no better than predicting no change. There were too few cases to judge dielectric constant κ. No formation energy or thermal conductivity was compared. The check didn't have the cap on the spectrum, or our DFT code's relaxation, spectra and levels, so the errors with those are untested.", "properties": {"density": {"bar": "met", "least_change_taken_as_resolved": "10%"}, "Young's modulus": {"bar": "missed, with an error in a change of 20%, against a bar of 13% and 44% for predicting no change", "least_change_taken_as_resolved": "22%"}, "refractive index": {"bar": "missed, with an error in a change of 11%, against a bar of 3.5% and 22% for predicting no change", "least_change_taken_as_resolved": "13%"}, "mean bond length": {"bar": "missed, with an error in a change of 2.7% among films, against a bar of 2% and 22% for predicting no change", "least_change_taken_as_resolved": "4%"}, "mean coordination number": {"bar": "missed, with an error in a change of 13% (15% among films), against a bar of 10% and 69% for predicting no change", "least_change_taken_as_resolved": "17%"}}, "failed": {"Tauc gap, between like materials": "an error in a change of 29%, against a bar of 9% and 24% for predicting no change"}}, "density_g_per_cm3": {"mean": 5.03, "standard_error": 0.023, "cells": 6}, "youngs_modulus_gpa": null, "refractive_index": {"mean": 3.156, "standard_error": 0.023, "cells": 6}, "tauc_gap_ev": {"mean": 1.226, "standard_error": 0.036, "cells": 6}, "mean_coordination": {"mean": 2.53, "standard_error": 0.011, "cells": 6}, "mean_bond_length_angstrom": {"mean": 2.576, "standard_error": 0.003, "cells": 6}, "formation_energy_ev_per_atom": {"mean": -0.135, "standard_error": 0.003, "cells": 6}, "reuss_lower_bound_on_youngs_modulus_gpa": null, "neighbours": {"Ge": {"Ge": {"number": 0.028, "median_distance_angstrom": 2.464}, "Se": {"number": 3.528, "median_distance_angstrom": 2.379}, "Te": {"number": 0.417, "median_distance_angstrom": 2.62}}, "Sb": {"Se": {"number": 2.603, "median_distance_angstrom": 2.639}, "Te": {"number": 0.571, "median_distance_angstrom": 2.86}}, "Se": {"Ge": {"number": 0.847, "median_distance_angstrom": 2.379}, "Sb": {"number": 1.093, "median_distance_angstrom": 2.639}, "Te": {"number": 0.113, "median_distance_angstrom": 2.573}}, "Te": {"Ge": {"number": 0.294, "median_distance_angstrom": 2.62}, "Sb": {"number": 0.706, "median_distance_angstrom": 2.86}, "Se": {"number": 0.333, "median_distance_angstrom": 2.573}, "Te": {"number": 0.765, "median_distance_angstrom": 2.775}}}, "spectrum": {"note": "Near and below the gap it includes the defect states that so fast a quench leaves. There one cell's transition can dominate, and so coarse a mesh can exaggerate it. Points that those lowest transitions dominate are left out.", "photon_energy_ev": [0.2, 1.2, 1.7, 2.2, 2.7, 3.2, 3.7, 4.2], "epsilon_2": [0.0, 0.948, 2.783, 6.494, 9.784, 11.283, 11.415, 10.831]}, "each_cells_hse06_gap_between_levels_at_gamma_ev": [0.7, null, 0.715, 1.232, 1.213, 1.15], "hse06_shift_of_the_spectrum_ev": 0.384, "each_cells_refractive_index": [3.13, 3.088, 3.15, 3.258, 3.144, 3.16], "notes_on_the_results": {"why_null": "Values of youngs_modulus_gpa and reuss_lower_bound_on_youngs_modulus_gpa that aren't known to be sound are left out.", "remarks": ["Cell 1 gave no response to a field. As VASP had left it, its electrons didn't converge along every axis, and its response is left out.", "Cell 2 gave no response to a field. As VASP had left it, its gap in r²SCAN is under 0.25 eV, which is too narrow for a finite field.", "Cell 3 gave no ions' response. The learned potential, which proposes the ions' moves, kept sliding into other minima.", "Cell 3 gave no elastic constants. The learned potential, which proposes the ions' moves, kept sliding into other minima.", "HSE06's highest filled and lowest empty levels at Γ may be a defect's.", "HSE06's shift is how much further apart it puts the six levels on each side of the gap, on average, than r²SCAN does.", "Tauc's line is fitted to the cells' mean r²SCAN spectrum of independent electrons, raised by HSE06's shift, where α is 100,000 to 400,000 cm⁻¹.", "The cells that have a spectrum have a mean density of 5.030 g/cm³.", "The index depends on the place and the shape of its cut. With a linear ramp from 0.2 eV below the cut to 0.2 eV above it, in place of the cap, it would be 3.191."]}, "run_times": ["melt and quench on a learned NEP in LAMMPS, and an anneal on PET-MAD-S 1.6, 6 runs (98 to 102 atoms): 1,063 to 1,152 s each on 4 vCPUs (AMD EPYC).", "r²SCAN+rVV10 relaxation in our DFT code, 6 runs (98 to 102 atoms): 82 to 327 s each on 8 vCPUs (AMD EPYC).", "r²SCAN optical spectrum and HSE06 levels in our DFT code, 6 runs (98 to 102 atoms): 137 to 340 s each on 16 vCPUs (AMD EPYC, Intel Xeon)."]}